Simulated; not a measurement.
{"formula": "Cu7Ag", "space_group": "Cmmm", "property": "orbital make-up of the electronic states", "method": {"name": "r²SCAN, with Löwdin's projections of the states", "program": "our DFT code", "known_error": "In our tests on 61 crystals, our DFT code and VASP agreed within 0.05 eV on a centre and 1 point on a share nine times in ten, but another choice of orbitals often changes a share by 10 to 60% of itself, and typically moves a centre by 0.1 eV, or by 0.3 for an early metal's d and 0.7 for a metal's p."}, "notes": ["Our DFT code projects the states on free atoms' orbitals, made orthogonal by Löwdin's method, and our own script averages over energy, so counts and shares are approximate.", "A shell's centre is the mean energy of the middle 80% of its filled states, over all its element's atoms, and its marks are the means around their 10% and 90% points. Its count includes its share of the bonds, so a formally empty shell has one too.", "Energies are from the Fermi level, and states are counted down to −12 eV. A shell may have gaps between its marks, so its centre is a mean and needn't be a level. Weight in a distant band can pull a mark far out, and the centre too.", "Densities of states are of both spins, and are converged to about 5%, except beside narrow peaks and in dips. Those at the Fermi level are averaged over about 0.1 eV, so beside a steep edge they take in its tail."], "caution": "Some of these results are doubtful; see the notes after them.", "structure": {"cell": {"a": 7.143, "b": 10.441, "c": 2.622}, "sites": [["Cu", "2a", 0, 0, 0], ["Cu", "4i", 0, 0.2505, 0], ["Cu", "8q", 0.2366, 0.1296, 0.5], ["Ag", "2b", 0.5, 0, 0]], "relaxed_in": "r²SCAN", "starting_structure": "a calculated one from the Open Quantum Materials Database"}, "values": {"filled_shells": {"Cu 3d": {"electrons_per_atom": 9.8, "centre_eV": -2.91, "lower_mark_eV": -4.4, "upper_mark_eV": -1.8}, "Ag 4d": {"electrons_per_atom": 9.8, "centre_eV": -5.42, "lower_mark_eV": -6.7, "upper_mark_eV": -3.1}}, "states_at_the_fermi_level_per_eV_per_atom": 0.27, "mean_states_per_eV_per_atom_in_ranges_from_the_fermi_level": {"−1.5 to 0 eV": 0.33, "−0.3 to 0 eV": 0.29, "0 to 0.3 eV": 0.27, "0 to 1.5 eV": 0.26}, "shares_at_the_fermi_level_percent": {"Cu 3d": 30, "Ag 4d": 2, "the rest": 68}, "states_at_the_fermi_level_per_eV_per_atom_of_its_element": {"Cu 3d": 0.094, "Ag 4d": 0.049}}, "ground_state": {"method": "r²SCAN", "program": "our DFT code", "energy_above_hull_meV_per_atom": 60, "magnetic_order": "none"}, "notes_on_the_results": {"notes": ["Within 1.5 eV of the Fermi level the density of states, per eV and atom and averaged over about 0.1 eV, is highest (0.57) at the lower end of that range. Within 1.5 eV of the Fermi level it is lowest (0.24) at +1.15 eV.", "The rest of the states lies in shells that aren't named, such as most elements' outer s, or in no orbital, as between the atoms. At the Fermi level it is so large that the named shells are a poor description. Most metals' empty p shells aren't projected on, so their neighbours' counts and shares take in part of that weight.", "The remaining notes are on the crystal's structure and ground state.", "Another structure of this formula, one from OQMD in space group Pmmm, lies 9 meV per atom below the crystal."]}, "run_times": {"this_property": ["Our DFT code, r²SCAN single point with density of states (8 atoms, 468 k-points, 3,025-point k-mesh for the density of states): 22 s on 16 vCPUs (AMD EPYC)."]}}